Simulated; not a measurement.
{"formula": "Sc4IrTe", "space_group": "Pnma", "property": "plasma frequency and Fermi velocity", "method": {"name": "r²SCAN", "program": "The DFT code and BoltzTraP2 26.3.1", "known_error": "In our tests on 28 metals, its plasma frequencies missed the measured ones by 13% in the median and were mostly too high, most of all in the magnets Fe and FeSn, at 1.7 and 2.6 times the measured."}, "notes": ["BoltzTraP2 interpolated the bands from 525 irreducible k-points. The sums over the Fermi surface are at 300 K, without spin–orbit coupling. The plasma frequency is Drude's, unscreened. All electrons are taken to have one mean free path λ, which isn't calculated. Correlations that make electrons heavier are left out."], "values": {"plasma_frequency_eV": 1.68, "rms_fermi_velocity_1e5_m_per_s": 1.77, "resistivity_times_mean_free_path_1e-16_ohm_m2": 34.5, "lowest_plasma_frequency_eV": 1.06, "highest_plasma_frequency_eV": 2.44, "resistivity_times_mean_free_path_along_best_axis_1e-16_ohm_m2": 17.6, "resistivity_times_mean_free_path_along_worst_axis_1e-16_ohm_m2": 69.9}, "structure": {"cell": {"a": 7.511, "b": 3.846, "c": 18.065}, "sites": [["Sc", "4c", 0.0014, 0.25, 0.0668], ["Sc", "4c", 0.0447, 0.25, 0.7896], ["Sc", "4c", 0.1367, 0.25, 0.5467], ["Sc", "4c", 0.1455, 0.25, 0.353], ["Ir", "4c", 0.2548, 0.25, 0.9483], ["Te", "4c", 0.2614, 0.25, 0.1912]], "relaxed_in": "r²SCAN", "starting_structure": "a calculated one from the Alexandria database"}, "ground_state": {"method": "r²SCAN", "program": "dft", "energy_above_hull_meV_per_atom": 2, "magnetic_order": "none"}, "notes_on_the_results": {"notes": ["The plasma frequency is 2.44 eV along b, 1.18 along a and 1.06 along c, with a root mean square of 1.68. On their own k-mesh, these sums have 0.75 states per eV and atom at the Fermi level.", "The resistivity times λ is 17.6 × 10⁻¹⁶ Ω m² along b, 62.7 along a and 69.9 along c, with a harmonic mean of 34.5."]}, "run_times": {"this_property": ["r²SCAN single point with band energies, 7 runs (24 atoms, 100 k-points): from 27 s (bands at 36 k-points) to 1.8 min (bands at 525 k-points) on 16 vCPUs, summing to 8.4 min.", "BoltzTraP2, band interpolation and Boltzmann transport, 4 runs (24 atoms, 18 bands): from 3 s (36 irreducible k-points) to 7 s (525 irreducible k-points) on 4 vCPUs (AMD EPYC), summing to 18 s.", "Together these used 2.3 vCPU-hours."]}}